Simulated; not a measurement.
{"formula": "La2Pt4Ga3Ge", "space_group": "P-4m2", "property": "orbital make-up of the electronic states", "method": {"name": "r²SCAN, with Löwdin's projections of the states", "program": "our DFT code", "known_error": "In our tests on 61 crystals, our DFT code and VASP agreed within 0.05 eV on a centre and 1 point on a share nine times in ten, but another choice of orbitals often changes a share by 10 to 60% of itself, and typically moves a centre by 0.1 eV, or by 0.3 for an early metal's d and 0.7 for a metal's p."}, "notes": ["Our DFT code projects the states on free atoms' orbitals, made orthogonal by Löwdin's method, and our own script averages over energy, so counts and shares are approximate.", "A shell's centre is the mean energy of the middle 80% of its filled states, over all its element's atoms, and its marks are the means around their 10% and 90% points. Its count includes its share of the bonds, so a formally empty shell has one too.", "Energies are from the Fermi level, and states are counted down to −12 eV, or −17 for La 5d, Ga 4s, Ga 4p, Ge 4s and Ge 4p. A shell may have gaps between its marks, so its centre is a mean and needn't be a level. Weight in a distant band can pull a mark far out, and the centre too.", "Densities of states are of both spins, and are converged to about 5%, except beside narrow peaks and in dips. Those at the Fermi level are averaged over about 0.1 eV, so beside a steep edge they take in its tail.", "The rest of the states lies in shells that aren't named, such as most elements' outer s, or in no orbital, as between the atoms. Most metals' empty p shells aren't projected on, so their neighbours' counts and shares take in part of that weight.", "The d shell of La is wide enough to take in part of the neighbours' states, so its weight in the filled states and at the Fermi level can be too high.", "The f shell of La is empty in the free atom, so its count is mixed in from other states, and its weight in the filled states and at the Fermi level depends much on the projection.", "These states are calculated without spin–orbit coupling, which would split Pt 5d."], "structure": {"cell": {"a": 4.39, "c": 10.123}, "sites": [["La", "2g", 0, 0.5, 0.2546], ["Pt", "1a", 0, 0, 0], ["Pt", "1b", 0.5, 0.5, 0], ["Pt", "2g", 0, 0.5, 0.6261], ["Ga", "1c", 0.5, 0.5, 0.5], ["Ga", "2g", 0, 0.5, 0.8731], ["Ge", "1d", 0, 0, 0.5]], "relaxed_in": "r²SCAN", "starting_structure": "a calculated one from the Alexandria database"}, "values": {"filled_shells": {"La 5d": {"electrons_per_atom": 2.0, "centre_eV": -2.82, "lower_mark_eV": -7.4, "upper_mark_eV": -0.3}, "La 4f": {"electrons_per_atom": 0.2, "centre_eV": -2.07, "lower_mark_eV": -5.1, "upper_mark_eV": -0.2}, "Pt 5d": {"electrons_per_atom": 8.9, "centre_eV": -3.65, "lower_mark_eV": -5.3, "upper_mark_eV": -2.1}, "Ga 4s": {"electrons_per_atom": 1.2, "centre_eV": -6.87, "lower_mark_eV": -8.8, "upper_mark_eV": -1.6}, "Ga 4p": {"electrons_per_atom": 2.1, "centre_eV": -3.33, "lower_mark_eV": -6.4, "upper_mark_eV": -0.5}, "Ge 4s": {"electrons_per_atom": 1.4, "centre_eV": -8.98, "lower_mark_eV": -10.6, "upper_mark_eV": -2.8}, "Ge 4p": {"electrons_per_atom": 2.7, "centre_eV": -3.53, "lower_mark_eV": -6.8, "upper_mark_eV": -0.6}}, "states_at_the_fermi_level_per_eV_per_atom": 0.5, "mean_states_per_eV_per_atom_in_ranges_from_the_fermi_level": {"−1.5 to 0 eV": 0.49, "−0.3 to 0 eV": 0.59, "0 to 0.3 eV": 0.5, "0 to 1.5 eV": 0.45}, "shares_at_the_fermi_level_percent": {"Ga 4p": 29, "La 5d": 26, "Pt 5d": 24, "Ge 4p": 5, "Ga 4s": 3, "La 4f": 3, "the rest": 9}, "states_at_the_fermi_level_per_eV_per_atom_of_its_element": {"La 5d": 0.65, "La 4f": 0.074, "Pt 5d": 0.3, "Ga 4s": 0.056, "Ga 4p": 0.48, "Ge 4s": 0.017, "Ge 4p": 0.23}}, "ground_state": {"method": "r²SCAN", "program": "our DFT code", "energy_above_hull_meV_per_atom": 0, "magnetic_order": "none"}, "notes_on_the_results": {"notes": ["Within 1.5 eV of the Fermi level the density of states, per eV and atom and averaged over about 0.1 eV, is highest (0.66) at −0.25 eV. Within 1.5 eV of the Fermi level it is lowest (0.29) at −1.45 eV."]}, "run_times": {"this_property": ["Our DFT code, r²SCAN single point with density of states (10 atoms, 256 k-points, 1,575-point k-mesh for the density of states): 37 s on 16 vCPUs (AMD EPYC)."]}}